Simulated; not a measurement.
{"formula": "PtCuZn", "space_group": "P3m1", "property": "Bader charges", "method": {"name": "r²SCAN, with Bader's analysis of the density", "program": "our DFT code", "known_error": "In our tests on over 100 crystals, our DFT code's and VASP's mean charges of an element differed by 0.01 e in the median, and by about 0.3 e at most, in perchlorates, where our DFT code's match a calculation with all the electrons."}, "notes": ["A Bader charge is not an oxidation state: in a salt it's usually smaller, and in an alloy it also counts how the atoms share the space.", "Our own script averages the atoms' charges, and gives any maximum of the density on a bond between two like atoms of a non-metal or metalloid to those atoms.", "Electrons between the atoms, as in an electride, count as an atom's unless the density has a maximum there.", "The values leave out spin–orbit coupling."], "structure": {"cell": {"a": 4.115, "c": 2.741}, "sites": [["Pt", "1a", 0, 0, 0], ["Cu", "1b", "1/3", "2/3", 0.4645], ["Zn", "1c", "2/3", "1/3", 0.5426]], "relaxed_in": "r²SCAN", "starting_structure": "a calculated one from the Alexandria database"}, "values": {"mean_charges_e": {"Pt": -0.69, "Cu": 0.19, "Zn": 0.5}, "mean_basin_volumes_Å3": {"Pt": 18.4, "Cu": 11.0, "Zn": 10.7}}, "ground_state": {"method": "r²SCAN", "program": "our DFT code", "energy_above_hull_meV_per_atom": 86, "magnetic_order": "none"}, "run_times": {"this_property": ["Our DFT code, r²SCAN single point with Bader charges (3 atoms, 6,144 k-points): 24 s on 4 vCPUs (Intel Xeon)."]}}